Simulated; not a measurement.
{"formula": "CsRbNa2I4", "space_group": "P2/m", "property": "refractive index and optical absorption", "method": {"name": "r²SCAN with spin–orbit coupling, by independent particles, with the shift that would give HSE06's gap without the coupling, and without excitons, local fields or phonons", "program": "dft", "known_error": "In our tests it missed 15 measured gaps of compounds of Tl, Pb or Bi by 0.4 eV on average, mostly too low, and eight refractive indices were 4% too high."}, "notes": ["Each transition is smeared by 0.1 eV, which limits how well an onset is placed.", "The onsets rest on HSE06's gap, which is too narrow in such halides, and leave out excitons, which lower a real edge and so take back part of that error. In our tests on five, that gap lay from 1.5 eV under the measured edge of absorption to 0.3 above it.", "The remaining notes are on the crystal's structure and ground state.", "The gap of a halide in r²SCAN+rVV10 is typically 25 to 35% too narrow, by our tests.", "With spin–orbit coupling a gap in r²SCAN+rVV10 is usually too narrow, so it needn't be nearer the real one than the gap without."], "values": {"refractive_index_at_long_wavelengths": 1.78, "electronic_permittivity": 3.17, "refractive_index_at_589_nm": 1.83, "refractive_index_at_589_nm_by_polarisation": {"along b": 1.82, "along a": 1.82, "perpendicular to the ab plane": 1.84}, "birefringence_at_long_wavelengths": 0.014, "birefringence_at_589_nm": 0.016, "abbe_number": 25, "onset_of_direct_absorption_at_1_per_μm_eV": 4.39, "onset_above_band_gap_eV": 0.04, "onset_of_direct_absorption_at_10_per_μm_eV": 5.39, "direct_absorption_at_589_nm_per_μm": 0, "efficiency_of_an_ideal_solar_cell_0.5_μm_thick_by_direct_absorption_percent": 0.0}, "structure": {"cell": {"a": 8.372, "b": 4.818, "c": 8.73, "beta": 108.54}, "sites": [["Cs", "1a", 0, 0, 0], ["Rb", "1e", 0.5, 0.5, 0], ["Na", "1f", 0, 0.5, 0.5], ["Na", "1g", 0.5, 0, 0.5], ["I", "2m", 0.2433, 0, 0.7107], ["I", "2n", 0.2713, 0.5, 0.2946]], "relaxed_in": "r²SCAN+rVV10", "starting_structure": "a calculated one from the Alexandria database"}, "ground_state": {"method": "r²SCAN+rVV10", "program": "dft", "energy_above_hull_meV_per_atom": 39, "magnetic_order": "none"}, "notes_on_the_results": {"notes": ["Every transition is moved up by 0.36 eV, which without the coupling would make the least direct gap 4.65 eV, as in HSE06. The coupling narrows r²SCAN's least direct gap by 0.31 eV, to 3.99 eV, which the shift makes 4.34 eV. It narrows r²SCAN's band gap by 0.31 eV, and the same change turns the 4.65 eV in HSE06 into 4.34 eV.", "The polarisations' onsets lie close together: their spread, from where one reaches 1 per μm to where all do, is 0.03 eV.", "Up to 11 eV, the mean ε₂, smoothed by 0.1 eV, has a peak of 5.2 at 8.4 eV.", "Without the coupling, by the same functional and shift, absorption would reach 1 per μm at 4.68 eV, which is 0.03 eV above its band gap of 4.65 eV; the index at 589 nm would be 1.82; the Abbe number would be 25.5; a film's efficiency would be 0.0%."]}, "run_times": {"this_property": ["r²SCAN single point, 2 runs (8 atoms): 11 s (32 k-points) and 22 s (120 k-points) on 4 vCPUs (Intel Xeon).", "r²SCAN single point with band energies (8 atoms, 32 k-points, bands at 88 k-points): 9 s on 16 vCPUs (Intel Xeon).", "r²SCAN single point with band energies (8 atoms, 32 k-points, bands at 5 k-points): 11 s on 4 vCPUs (Intel Xeon).", "HSE06 single point (8 atoms, 16 k-points): 12 s on 16 vCPUs (Intel Xeon).", "r²SCAN+SOC single point with band energies (8 atoms, 32 k-points, with a search for the band edges over many further k-points): 13 s on 16 vCPUs (Intel Xeon).", "r²SCAN+SOC single point with independent-particle optics (8 atoms, 45 k-points, 1,215-point k-mesh for the optics, 216 bands): 8.0 min on 16 vCPUs (Intel Xeon).", "r²SCAN single point with independent-particle optics (8 atoms, 45 k-points, 1,215-point k-mesh for the optics, 108 bands): 67 s on 16 vCPUs (Intel Xeon).", "r²SCAN single point with independent-particle optics (8 atoms, 54 k-points, 108 bands, k·p interpolation between the k-points): 79 s on 4 vCPUs (Intel Xeon).", "Together these used 2.7 vCPU-hours."]}}